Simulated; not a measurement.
{"formula": "Y4AlSe3", "space_group": "Pm-3m", "property": "optical response and colour of a metal", "method": {"name": "r²SCAN", "program": "dft", "known_error": "In our tests on 21 metals, its reflectance near 633 nm missed the measured one by 4 percentage points in the median, but by 19 to 28 in copper, TiN and AuAl₂, and in an earlier test by 38 in VN."}, "notes": ["The spectrum is that of independent particles, without local fields or spin–orbit coupling. The free electrons' damping isn't calculated, but taken as 0.1 eV. The transitions between bands are smeared by 0.1 eV, and their lifetimes, which would smooth peaks and dips, are left out.", "A reflectance is a flat surface's at normal incidence, and the colour is that of its mirror reflection in daylight. They and ε are means over polarisations. The film is free-standing and has that mean ε, and the sunlight is AM1.5G. The sphere is far smaller than the wavelength, and a value for a range is a mean over photon energy. The dip is the lowest clear local minimum from 390 to 750 nm, and its place is only rough.", "The lowest plasmon is taken as the first energy at which ε₁ rises through zero with an ε₂ under 2, or under 5 if that zero is sharp. The strongest peak of energy loss can lie far higher. Over 8 eV ε₁ often grazes zero, so the plasmon can be many eV wide, and another zero could have counted. Its energy hasn't been tested against measurement."], "values": {"unscreened_plasma_energy_of_free_electrons_eV": 3.3, "lowest_plasmon_eV": 12.21, "interband_onset_eV": null, "reflectance_percent": {"450 nm": 36, "550 nm": 32, "633 nm": 40, "650 nm": 42}, "permittivity_at_633_nm": {"ε1": -0.68, "ε2": 7.8}, "dip_in_reflectance": {"wavelength_nm": 560, "reflectance_percent": 31}, "interband_ε2": {"0.5 eV": 23, "0.75 eV": 35, "1 eV": 19, "1.25 eV": 21, "1.5 eV": 12, "2 eV": 7.4, "3 eV": 5.9, "5 eV": 7.9}, "plasmonic_quality_−ε1/ε2_at_633_nm": 0.09, "colour_CIELAB": {"L*": 65, "a*": 3, "b*": -1, "C*": 3}, "sunlight_absorbed_by_an_opaque_piece_percent": 53, "daylight_through_a_10_nm_film_percent": 49, "absorption_of_a_small_sphere_in_water_um2_per_um3": {"400 to 700 nm": 26, "700 to 1350 nm": 9.9}, "mean_interband_ε2_from_800_to_2500_nm": 22}, "structure": {"cell": {"a": 5.832}, "sites": [["Y", "1a", 0, 0, 0], ["Y", "3c", 0, 0.5, 0.5], ["Al", "1b", 0.5, 0.5, 0.5], ["Se", "3d", 0.5, 0, 0]], "relaxed_in": "r²SCAN", "starting_structure": "a calculated one from the Open Quantum Materials Database"}, "ground_state": {"method": "r²SCAN", "program": "dft", "energy_above_hull_meV_per_atom": 18, "magnetic_order": "none"}, "notes_on_the_results": {"notes": ["The mean ε₁ first rises through zero at 2.04 eV, but with an ε₂ of 7.3 that is too damped to count as a plasmon. The lowest zero that is sharp, or has little loss, is the plasmon at 12.21 eV.", "Up to 8 eV, the mean ε₂ of the transitions between bands has local peaks of 35 at 0.7 eV, 8.8 at 2.4 eV and 8.5 at 5.1 eV. It is already over 1 at 0.3 eV, the lowest energy that is looked at, so no onset is given. A clear window, in which it stays under 1 just above the plasmon, is looked for only where the plasmon lies under 5 eV.", "Between 0.5 and 5 eV, a small sphere of it in water absorbs with its most prominent peak at 3.36 eV, where its cross-section for each volume is 38 μm² per μm³ and ε is 1.1 + 5.3i. The sphere's plasmon needs ε₁ near −3.5 and a small ε₂."]}, "run_times": {"this_property": ["r²SCAN single point with independent-particle optics (8 atoms, 500 k-points, 125 bands, k·p interpolation between the k-points): 53 s on 4 vCPUs (AMD EPYC)."]}}